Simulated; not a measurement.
{"fragment": "SiH2SiH2", "formula": "Si2H4", "face": "CoSi(100)", "about": "Part of a network of reactions for the thermal atomic layer deposition of CoSi on itself. The slab was cut from the crystal at rev-vdW-DF2's lattice (a = 4.419 Å), and is 7.5 Å thick, with its lowest 50% of atoms held and Co and Si outermost. In rev-vdW-DF2 it had the lowest surface energy, by only 1 to 3%, of 29 endings of 6 low-index faces that aren't polar, each in its smallest cell, at chemical potentials midway between those of the film's equilibria with its two neighbouring solids. In rev-vdW-DF2's tests of this slab with Cl, CO and an adatom, a finer k-mesh than the energies' moved an energy of adsorption by up to 0.008 eV (0.5%), a wider cell (where the site was the same) by 0.005 eV (0.3%), and more held layers by 0.01 eV (0.7%), where the percentages are of those energies' mean size. The clean slab has no moment in rev-vdW-DF2, but r²SCAN+rVV10 has a magnetic state that is 20 meV an atom lower, which isn't used.", "method": "Plane-wave PAW DFT. rev-vdW-DF2 made the structures and vibrations, from starts that learned potentials proposed, and r²SCAN+rVV10, optB88-vdW and RPBE are single points on those structures. optB88-vdW is close kin to rev-vdW-DF2, so their agreement shows little, and RPBE has no dispersion, so it binds large fragments too weakly. A star marks what is adsorbed. Each fragment is alone in its cell on a clean face, where a film that grows is crowded and rough. Energies are electronic, with no zero-point energy unless they say so. The slab is Co48Si48, with its lowest 48 atoms held, in a cell of 1.17 nm² by 25 Å, with a dipole correction. Its k-mesh is 2×2 shifted for structures and 3×3 for energies, which are extrapolated from a Gaussian smearing of 0.2 eV. Each energy had a search for lower electronic states. rev-vdW-DF2's also tested for a magnet, and the other methods have spin only where it found one. Free molecules and solids were relaxed in rev-vdW-DF2 too, in cells and meshes of their own, and each method has one cutoff for them and the slab. Atoms count as bonded within 1.22 times the sum of their covalent radii plus 0.1 Å, and hollows of different stacking aren't told apart. Wavenumbers are with the slab held still, so by the reduced mass the stretch of a bond to one of its atoms is too low, by up to about half where that atom is much the lighter.", "search": "The learned potential PET-MAD relaxed 40 starts, which were made by docking it at random sites. It then tried 16 changes to the lowest. Another learned potential relaxed 96 more starts. DFT relaxed 5 of the proposed structures.", "known_errors": ["Against 9 binding energies of H, O and small molecules on Ru, Rh and Ir, derived from measurements, the mean absolute error was 0.33 eV (29% of the mean size) in rev-vdW-DF2, 0.49 (43%) in r²SCAN+rVV10, 0.33 (29%) in optB88-vdW and 0.29 (25%) in RPBE. In rev-vdW-DF2, all of them were too strong. RPBE's error is mostly that of NH₃ and two alkanes, which it binds too weakly or not at all. In rev-vdW-DF2, 7 differences between them of over 0.2 eV (0.61 on average) were 25% off, and 100% had the right sign. So rev-vdW-DF2 missed our pass mark (0.2 eV and 25%, with differences under 50% off and 85% right in sign). Trends between faces are barely tested. No measured case had a halogen, a precursor or a large ligand, or was on Mo or a compound.", "A random 75 early fragments were searched again, about three times as hard and from another seed. In rev-vdW-DF2 that found a state over 0.1 eV lower (3% of a mean formation energy) in 6 of them, by at most 0.8 eV. The larger ones among them had had about 50 to 65 starts on PET-MAD, where later ones have 112."], "first_starts_that_became_something_else_on_PET-MAD": {"2 SiH2*": 1}, "formation_energy_eV": {"reaction": "2 SiH4(g) → SiH2SiH2* + 2 H2(g)", "rev-vdW-DF2": -2.16, "r²SCAN+rVV10": -2.5, "optB88-vdW": -1.83, "RPBE": -1.27, "range": "1.23 eV, 63% of their mean size (0.67 eV without RPBE)", "signs": "agree"}, "in_rev-vdW-DF2": {"bonded": "Si to 1 Co and 1 Si; H to 1 Co (×2); Si to 2 Co and 2 Si", "bonds_to_the_slab_Å": {"Si1–Co(s)": [2.25], "Si1–Si(s)": [2.34], "H2–Co(s)": [1.53], "Si4–Co(s)": [2.27, 2.39], "Si4–Si(s)": [2.74, 2.76], "H5–Co(s)": [1.58]}, "own_bonds_Å": {"Si1–H2": 1.84, "Si1–H3": 1.5, "Si1–Si4": 2.35, "Si4–H5": 1.75, "Si4–H6": 1.5}, "bader_charge_e": 0.19, "bader_charges_e": {"Si1": 0.98, "H2": -0.29, "H3": -0.62, "Si4": 1.16, "H5": -0.41, "H6": -0.63}, "work_function_eV": {"clean": 4.79, "with_it": 4.67}, "d_band_centre_of_the_bonded_atoms_when_clean_eV": -1.15, "largest_move_of_a_slab_atom_Å": 0.22, "wavenumbers_cm-1": "161 175 188 297 327 382 407 461 461 587 633 659 816 914 1639 1821 2067 2093", "poses_and_their_eV_above_it_on_the_structures_mesh": [["Si to 1 Co and 1 Si; H to 1 Co (×2); Si to 2 Co and 2 Si", 0.0], ["Si to 1 Co and 1 Si; H to 1 Co (×2); Si to 2 Co and 2 Si", 0.12], ["Si to 2 Co and 2 Si; H to 1 Co (×2); Si to 1 Co and 1 Si", 0.27], ["Si to 2 Co and 1 Si (×2); H to 1 Co (×2)", 0.38], ["Si to 2 Co and 3 Si; H to 1 Co (×2); Si to 1 Co and 2 Si", 0.4]], "structure_Å": "Si1 0.00 0.00 1.84; H2 1.79 0.27 1.48; H3 0.21 0.62 3.20; Si4 -1.96 -1.24 1.45; H5 -1.72 -2.96 1.62; H6 -3.00 -1.05 2.52; Si(s) -0.98 1.23 0.11; Co(s) 1.35 -0.04 0.05; Co(s) -2.45 -0.55 -0.78; Si(s) -0.30 -1.47 -0.74; Si(s) -4.08 -2.08 -0.07; Co(s) -1.86 -3.02 0.04"}, "run_times": ["a search for a fragment's poses with the learned potential PET-MAD (102 atoms): 280 s on 16 vCPUs (AMD EPYC).", "relaxations with a learned potential, and not DFT (102 atoms): 13 s on one shared H100.", "rev-vdW-DF2 relaxation of a slab, 6 runs (96 to 102 atoms): 26 to 126 s each on 16 vCPUs (AMD EPYC).", "rev-vdW-DF2 single point on a slab, with a search for lower electronic states, 3 runs (96 to 102 atoms): 18 to 609 s each on 16 vCPUs (AMD EPYC).", "r²SCAN+rVV10 single point on a slab, with a search for lower electronic states, 2 runs (96 to 102 atoms): 173 to 193 s each on 16 vCPUs (AMD EPYC).", "optB88-vdW single point on a slab, with a search for lower electronic states, 2 runs (96 to 102 atoms): 42 to 60 s each on 16 vCPUs (AMD EPYC).", "RPBE single point on a slab, with a search for lower electronic states, 2 runs (96 to 102 atoms): 36 to 57 s each on 16 vCPUs (AMD EPYC).", "rev-vdW-DF2 force constants of an adsorbate by finite differences in the DFT code (102 atoms): 731 s on 16 vCPUs (AMD EPYC)."]}